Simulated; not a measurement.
{"formula": "Mg3Ag12Al", "space_group": "P4/mmm", "property": "orbital make-up of the electronic states", "method": {"name": "r²SCAN, with Löwdin's projections of the states", "program": "our DFT code", "known_error": "In our tests on 61 crystals, our DFT code and VASP agreed within 0.05 eV on a centre and 1 point on a share nine times in ten, but another choice of orbitals often changes a share by 10 to 60% of itself, and typically moves a centre by 0.1 eV, or by 0.3 for an early metal's d and 0.7 for a metal's p."}, "notes": ["Our DFT code projects the states on free atoms' orbitals, made orthogonal by Löwdin's method, and our own script averages over energy, so counts and shares are approximate.", "A shell's centre is the mean energy of the middle 80% of its filled states, over all its element's atoms, and its marks are the means around their 10% and 90% points. Its count includes its share of the bonds, so a formally empty shell has one too.", "Energies are from the Fermi level, and states are counted down to −12 eV, or −17 for Al 3p. A shell may have gaps between its marks, so its centre is a mean and needn't be a level. Weight in a distant band can pull a mark far out, and the centre too.", "Densities of states are of both spins, and are converged to about 5%, except beside narrow peaks and in dips. Those at the Fermi level are averaged over about 0.1 eV, so beside a steep edge they take in its tail."], "caution": "Some of these results are doubtful; see the notes after them.", "structure": {"cell": {"a": 4.123, "c": 16.256}, "sites": [["Mg", "1a", 0, 0, 0], ["Mg", "2g", 0, 0, 0.2522], ["Ag", "1c", 0.5, 0.5, 0], ["Ag", "1d", 0.5, 0.5, 0.5], ["Ag", "2h", 0.5, 0.5, 0.2524], ["Ag", "4i", 0, 0.5, 0.126], ["Ag", "4i", 0, 0.5, 0.3791], ["Al", "1b", 0, 0, 0.5]], "relaxed_in": "r²SCAN", "starting_structure": "a calculated one from the Alexandria database"}, "values": {"filled_shells": {"Ag 4d": {"electrons_per_atom": 9.9, "centre_eV": -5.16, "lower_mark_eV": -6.3, "upper_mark_eV": -3.9}, "Al 3p": {"electrons_per_atom": 2.7, "centre_eV": -3.4, "lower_mark_eV": -6.7, "upper_mark_eV": -0.5}}, "states_at_the_fermi_level_per_eV_per_atom": 0.27, "mean_states_per_eV_per_atom_in_ranges_from_the_fermi_level": {"−1.5 to 0 eV": 0.27, "−0.3 to 0 eV": 0.26, "0 to 0.3 eV": 0.28, "0 to 1.5 eV": 0.26}, "shares_at_the_fermi_level_percent": {"Al 3p": 14, "Ag 4d": 11, "the rest": 75}, "states_at_the_fermi_level_per_eV_per_atom_of_its_element": {"Ag 4d": 0.039, "Al 3p": 0.6}}, "ground_state": {"method": "r²SCAN", "program": "our DFT code", "energy_above_hull_meV_per_atom": 15, "magnetic_order": "none"}, "notes_on_the_results": {"notes": ["Within 1.5 eV of the Fermi level the density of states, per eV and atom and averaged over about 0.1 eV, is highest (0.34) at −0.85 eV. Within 1.5 eV of the Fermi level it is lowest (0.17) at −1.45 eV.", "The rest of the states lies in shells that aren't named, such as most elements' outer s, or in no orbital, as between the atoms. At the Fermi level it is so large that the named shells are a poor description. Most metals' empty p shells aren't projected on, so their neighbours' counts and shares take in part of that weight."]}, "run_times": {"this_property": ["Our DFT code, r²SCAN single point with density of states (16 atoms, 243 k-points, 1,024-point k-mesh for the density of states): 31 s on 16 vCPUs (AMD EPYC)."]}}